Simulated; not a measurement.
{"material": "β-Al₀.₇₅Ga₁.₂₅O₃/β-AlGaO₃ on β-Ga₂O₃(010)", "family": "junctions of β-Ga₂O₃'s alloys", "design": {"substrate": "beta-Ga2O3", "face": "010", "first": "beta-Al0.75Ga1.25O3", "second": "beta-AlGaO3"}, "junction": "β-Al₀.₇₅Ga₁.₂₅O₃/β-AlGaO₃ on β-Ga₂O₃(010)", "structure": "β-gallia", "substrate": "β-Ga₂O₃", "face": "(010)", "method": {"program": "dft", "version": "0.2.0 for most permittivities and relaxations of superlattices", "settings": "PAW at 520 eV. Each layer is relaxed in r²SCAN as a strained bulk crystal. Its band edges are those of a dielectric-dependent hybrid, which is PBE0 with its share of exact exchange set once to the inverse of the layer's electronic permittivity in r²SCAN. r²SCAN adds the shifts from a finer k-mesh and from spin–orbit coupling. The potentials at the atoms of an r²SCAN superlattice line up the two layers, whose middles are held while the interfaces relax, and the barriers are the mean of its two interfaces'."}, "check_against_measurements": {"summary": "The barrier for electrons was compared with 10 measured junctions of β-(Al,Ga)₂O₃ on β-Ga₂O₃ (Bhuiyan et al., 2020, 2021 and 2023; Wakabayashi et al., 2018), each a valence offset from photoemission plus measured gaps, with up to 52% Al, which was rounded to eighths. Its mean error was 0.07 eV in a value and 0.12 eV in a change between two junctions, but nine of the ten come from one laboratory and are uncertain by 0.15 to 0.2 eV, and four are on (100), which isn't offered here since its calculated value depends by up to 0.2 eV on where the alloy's cell is cut. The barrier for holes, on which the type of alignment rests, failed its check, and the face's effect, alloys with In or more Al, other substrates and the gaps are unchecked.", "properties": {"barrier for electrons": {"bar": "met", "least_change_taken_as_resolved": "0.2 eV"}}, "failed": {"barrier for holes": "an error in a change of 0.133 eV, against a bar of 0.06 and 0.125 for predicting no change"}}, "warnings": "An alloy is one small ordered cell, the interfaces are undoped, and the atoms don't vibrate. Whether a layer could be grown, or would relax its strain, separate or take another structure, is untested.", "definitions": "The barrier for electrons is the second layer's conduction edge less the first's, and that for holes is the first's valence edge less the second's. Of the four methods, the last is the result, and the only one that the check against measurements speaks of. The substrate only sets the lattice in the plane. Strain is positive under tension, against a lattice that in an alloy is interpolated linearly between calculated ones.", "barriers_from_the_first_layer_into_the_second_eV": {"r²SCAN": {"electrons": 0.291, "holes": -0.058}, "HSE06": {"electrons": 0.28, "holes": -0.05}, "dielectric-dependent hybrid": {"electrons": 0.318, "holes": 0.017}, "that hybrid with spin–orbit coupling": {"electrons": 0.318, "holes": 0.017}}, "calculated_alignment": "between straddling and staggered, as one barrier is under 0.1 eV", "layers": [{"material": "β-Al₀.₇₅Ga₁.₂₅O₃", "is_an_ordered_model_of_an_alloy": true, "strains_along_the_cell_vectors_in_the_plane_percent": [1.24, 1.39], "principal_strains_in_the_plane_percent": [1.22, 1.45], "strain_along_the_growth_percent": -1.25, "mean_bonds_A": {"Al–O": 1.943, "Ga–O": 1.996, "Ga–O in tetrahedra": 1.851}, "electronic_permittivity_r2scan": 3.47, "share_of_exact_exchange": 0.288, "orbitals_of_the_edges_r2scan": {"valence": {"O 2p": 0.985, "Ga 4p": 0.005}, "conduction": {"O 2s": 0.302, "O 2p": 0.054, "Al 3s": 0.13, "Ga 4s": 0.495, "Ga 4p": 0.018}}, "gap_eV": {"r²SCAN": 3.505, "HSE06": 4.651, "dielectric-dependent hybrid": 5.781, "that hybrid with spin–orbit coupling": 5.781}, "structure_before_relaxing_A": {"symbols": ["O", "O", "O", "O", "O", "O", "O", "O", "O", "O", "O", "O", "Al", "Al", "Al", "Ga", "Ga", "Ga", "Ga", "Ga"], "cell": [[5.809, 0.0, 0.0], [-2.925066, 11.899769, 0.0], [0.0, 0.0, 2.967325]], "positions": [[0.156354, 1.963462, 0.0], [2.764431, 2.05866, 0.0], [0.04208, 5.902285, 0.0], [2.841854, 5.997484, 0.0], [0.119503, 9.841109, 0.0], [2.72758, 9.936307, 0.0], [4.304387, 0.047599, 1.483662], [1.582036, 3.891225, 1.483662], [4.190113, 3.986423, 1.483662], [-1.306179, 7.913346, 1.483662], [1.301898, 8.008545, 1.483662], [-1.420453, 11.85217, 1.483662], [2.990452, 4.045922, 0.0], [-0.106518, 7.853848, 0.0], [1.356015, 1.903963, 1.483662], [1.527919, 9.995806, 1.483662], [4.354899, 1.070979, 0.0], [-1.470965, 10.82879, 0.0], [-0.008432, 4.878905, 1.483662], [2.892366, 7.020864, 1.483662]]}, "structure_after_relaxing_A": {"symbols": ["O", "O", "O", "O", "O", "O", "O", "O", "O", "O", "O", "O", "Al", "Al", "Al", "Ga", "Ga", "Ga", "Ga", "Ga"], "cell": [[5.809, 0.0, 0.0], [-2.925066, 11.899769, 0.0], [0.0, 0.0, 2.95376]], "positions": [[0.21836, 1.962715, 0.0], [2.754704, 2.111545, -0.0], [0.033759, 5.935364, -0.0], [2.833933, 5.91884, 0.0], [0.085036, 9.783703, 0.0], [2.744145, 9.946777, -0.0], [4.305986, 0.058262, 1.47688], [1.589529, 3.864084, 1.47688], [4.138182, 4.002829, 1.47688], [-1.268801, 7.844284, 1.47688], [1.271935, 7.977441, 1.47688], [-1.406892, 11.941722, 1.47688], [2.953981, 4.054633, -0.0], [-0.094406, 7.811038, 0.0], [1.396392, 1.922382, 1.47688], [1.501408, 10.006443, 1.47688], [4.375224, 1.144055, -0.0], [-1.46109, 10.853336, -0.0], [-0.026263, 4.848927, 1.47688], [2.89422, 7.009311, 1.47688]]}}, {"material": "β-AlGaO₃", "is_an_ordered_model_of_an_alloy": true, "strains_along_the_cell_vectors_in_the_plane_percent": [1.66, 1.85], "principal_strains_in_the_plane_percent": [1.64, 1.93], "strain_along_the_growth_percent": -1.58, "mean_bonds_A": {"Al–O": 1.942, "Ga–O in tetrahedra": 1.854}, "electronic_permittivity_r2scan": 3.37, "share_of_exact_exchange": 0.297, "orbitals_of_the_edges_r2scan": {"valence": {"O 2p": 0.981, "Ga 4p": 0.008}, "conduction": {"O 2s": 0.3, "O 2p": 0.061, "Al 3s": 0.198, "Ga 4s": 0.422, "Ga 4p": 0.018}}, "gap_eV": {"r²SCAN": 3.737, "HSE06": 4.881, "dielectric-dependent hybrid": 6.115, "that hybrid with spin–orbit coupling": 6.116}, "structure_before_relaxing_A": {"symbols": ["O", "O", "O", "O", "O", "O", "O", "O", "O", "O", "O", "O", "Al", "Al", "Al", "Al", "Ga", "Ga", "Ga", "Ga"], "cell": [[5.809, 0.0, 0.0], [-2.925066, 11.899769, 0.0], [0.0, 0.0, 2.942612]], "positions": [[0.156354, 1.963462, 0.0], [2.764431, 2.05866, 0.0], [0.04208, 5.902285, 0.0], [2.841854, 5.997484, 0.0], [0.119503, 9.841109, 0.0], [2.72758, 9.936307, 0.0], [4.304387, 0.047599, 1.471306], [1.582036, 3.891225, 1.471306], [4.190113, 3.986423, 1.471306], [-1.306179, 7.913346, 1.471306], [1.301898, 8.008545, 1.471306], [-1.420453, 11.85217, 1.471306], [2.990452, 4.045922, 0.0], [-0.106518, 7.853848, 0.0], [1.356015, 1.903963, 1.471306], [1.527919, 9.995806, 1.471306], [4.354899, 1.070979, 0.0], [-1.470965, 10.82879, 0.0], [-0.008432, 4.878905, 1.471306], [2.892366, 7.020864, 1.471306]]}, "structure_after_relaxing_A": {"symbols": ["O", "O", "O", "O", "O", "O", "O", "O", "O", "O", "O", "O", "Al", "Al", "Al", "Al", "Ga", "Ga", "Ga", "Ga"], "cell": [[5.809, 0.0, 0.0], [-2.925066, 11.899769, 0.0], [0.0, 0.0, 2.927117]], "positions": [[0.203395, 1.934882, 0.0], [2.757639, 2.091436, -0.0], [0.047462, 5.9645, 0.0], [2.836473, 5.935269, 0.0], [0.126295, 9.808333, 0.0], [2.680539, 9.964887, 0.0], [4.299005, -0.014615, 1.463558], [1.588828, 3.858448, 1.463558], [4.143072, 4.015002, 1.463558], [-1.259138, 7.884767, 1.463558], [1.295106, 8.041321, 1.463558], [-1.415071, 11.914385, 1.463558], [2.954693, 4.054115, 0.0], [-0.070759, 7.845654, -0.0], [1.391774, 1.89577, 1.463558], [1.49216, 10.003999, 1.463558], [4.36664, 1.090225, 0.0], [-1.482705, 10.809544, 0.0], [-0.020172, 4.85966, 1.463558], [2.904107, 7.040109, 1.463558]]}}], "superlattice": {"thicknesses_A": {"β-Al₀.₇₅Ga₁.₂₅O₃": 10.3, "β-AlGaO₃": 10.2}, "atoms_held": [2, 5, 9, 12, 16, 19, 22, 25, 29, 32, 36, 39, 44, 47, 50, 53, 58, 61, 64, 67, 71, 74, 78, 81, 85, 88, 93, 96, 100, 103, 107, 110, 113, 116, 121, 124, 127, 130, 135, 138], "structure_before_relaxing_A": {"symbols": ["O", "O", "O", "O", "O", "O", "O", "O", "O", "O", "O", "O", "O", "O", "O", "O", "O", "O", "O", "O", "O", "O", "O", "O", "O", "O", "O", "O", "O", "O", "O", "O", "O", "O", "O", "O", "O", "O", "O", "O", "O", "O", "Al", "Al", "Al", "Al", "Al", "Al", "Al", "Al", "Al", "Al", "Ga", "Ga", "Ga", "Ga", "Ga", "Ga", "Ga", "Ga", "Ga", "Ga", "Ga", "Ga", "Ga", "Ga", "Ga", "Ga", "Ga", "Ga", "O", "O", "O", "O", "O", "O", "O", "O", "O", "O", "O", "O", "O", "O", "O", "O", "O", "O", "O", "O", "O", "O", "O", "O", "O", "O", "O", "O", "O", "O", "O", "O", "O", "O", "O", "O", "O", "O", "O", "O", "O", "O", "Al", "Al", "Al", "Al", "Al", "Al", "Al", "Al", "Al", "Al", "Al", "Al", "Al", "Al", "Ga", "Ga", "Ga", "Ga", "Ga", "Ga", "Ga", "Ga", "Ga", "Ga", "Ga", "Ga", "Ga", "Ga"], "cell": [[5.809, 0.0, 0.0], [-2.925066, 11.899769, 0.0], [0.0, 0.0, 20.58307]], "positions": [[0.21836, 1.962715, 0.0], [0.21836, 1.962715, 2.95376], [0.21836, 1.962715, 5.90752], [0.21836, 1.962715, 8.86128], [2.754704, 2.111545, 2.95376], [2.754704, 2.111545, 5.90752], [2.754704, 2.111545, 8.86128], [0.033759, 5.935364, 0.0], [0.033759, 5.935364, 2.95376], [0.033759, 5.935364, 5.90752], [0.033759, 5.935364, 8.86128], [2.833933, 5.91884, 2.95376], [2.833933, 5.91884, 5.90752], [2.833933, 5.91884, 8.86128], [0.085036, 9.783703, 0.0], [0.085036, 9.783703, 2.95376], [0.085036, 9.783703, 5.90752], [0.085036, 9.783703, 8.86128], [2.744145, 9.946777, 2.95376], [2.744145, 9.946777, 5.90752], [2.744145, 9.946777, 8.86128], [4.305986, 0.058262, 1.47688], [4.305986, 0.058262, 4.43064], [4.305986, 0.058262, 7.3844], [1.589529, 3.864084, 1.47688], [1.589529, 3.864084, 4.43064], [1.589529, 3.864084, 7.3844], [1.589529, 3.864084, 10.33816], [4.138182, 4.002829, 1.47688], [4.138182, 4.002829, 4.43064], [4.138182, 4.002829, 7.3844], [-1.268801, 7.844284, 1.47688], [-1.268801, 7.844284, 4.43064], [-1.268801, 7.844284, 7.3844], [-1.268801, 7.844284, 10.33816], [1.271935, 7.977441, 1.47688], [1.271935, 7.977441, 4.43064], [1.271935, 7.977441, 7.3844], [1.518174, 0.041953, 1.47688], [1.518174, 0.041953, 4.43064], [1.518174, 0.041953, 7.3844], [1.518174, 0.041953, 10.33816], [2.953981, 4.054633, 0.0], [2.953981, 4.054633, 2.95376], [2.953981, 4.054633, 5.90752], [2.953981, 4.054633, 8.86128], [-0.094406, 7.811038, 2.95376], [-0.094406, 7.811038, 5.90752], [-0.094406, 7.811038, 8.86128], [1.396392, 1.922382, 1.47688], [1.396392, 1.922382, 4.43064], [1.396392, 1.922382, 7.3844], [1.501408, 10.006443, 1.47688], [1.501408, 10.006443, 4.43064], [1.501408, 10.006443, 7.3844], [1.501408, 10.006443, 10.33816], [4.375224, 1.144055, 0.0], [4.375224, 1.144055, 2.95376], [4.375224, 1.144055, 5.90752], [4.375224, 1.144055, 8.86128], [-1.46109, 10.853336, 2.95376], [-1.46109, 10.853336, 5.90752], [-1.46109, 10.853336, 8.86128], [-0.026263, 4.848927, 1.47688], [-0.026263, 4.848927, 4.43064], [-0.026263, 4.848927, 7.3844], [2.89422, 7.009311, 1.47688], [2.89422, 7.009311, 4.43064], [2.89422, 7.009311, 7.3844], [2.89422, 7.009311, 10.33816], [0.203395, 1.934882, 11.801719], [0.203395, 1.934882, 14.728836], [0.203395, 1.934882, 17.655953], [2.757639, 2.091436, 11.801719], [2.757639, 2.091436, 14.728836], [2.757639, 2.091436, 17.655953], [2.757639, 2.091436, 0.0], [0.047462, 5.9645, 11.801719], [0.047462, 5.9645, 14.728836], [0.047462, 5.9645, 17.655953], [2.836473, 5.935269, 11.801719], [2.836473, 5.935269, 14.728836], [2.836473, 5.935269, 17.655953], [2.836473, 5.935269, 0.0], [0.126295, 9.808333, 11.801719], [0.126295, 9.808333, 14.728836], [0.126295, 9.808333, 17.655953], [2.680539, 9.964887, 11.801719], [2.680539, 9.964887, 14.728836], [2.680539, 9.964887, 17.655953], [2.680539, 9.964887, 0.0], [1.373939, 11.885154, 10.33816], [1.373939, 11.885154, 13.265277], [1.373939, 11.885154, 16.192394], [1.373939, 11.885154, 19.119511], [1.588828, 3.858448, 13.265277], [1.588828, 3.858448, 16.192394], [1.588828, 3.858448, 19.119511], [4.143072, 4.015002, 10.33816], [4.143072, 4.015002, 13.265277], [4.143072, 4.015002, 16.192394], [4.143072, 4.015002, 19.119511], [-1.259138, 7.884767, 13.265277], [-1.259138, 7.884767, 16.192394], [-1.259138, 7.884767, 19.119511], [1.295106, 8.041321, 10.33816], [1.295106, 8.041321, 13.265277], [1.295106, 8.041321, 16.192394], [1.295106, 8.041321, 19.119511], [1.509995, 0.014616, 13.265277], [1.509995, 0.014616, 16.192394], [1.509995, 0.014616, 19.119511], [2.954693, 4.054115, 11.801719], [2.954693, 4.054115, 14.728836], [2.954693, 4.054115, 17.655953], [-0.070759, 7.845654, 11.801719], [-0.070759, 7.845654, 14.728836], [-0.070759, 7.845654, 17.655953], [-0.070759, 7.845654, 0.0], [1.391774, 1.89577, 10.33816], [1.391774, 1.89577, 13.265277], [1.391774, 1.89577, 16.192394], [1.391774, 1.89577, 19.119511], [1.49216, 10.003999, 13.265277], [1.49216, 10.003999, 16.192394], [1.49216, 10.003999, 19.119511], [4.36664, 1.090225, 11.801719], [4.36664, 1.090225, 14.728836], [4.36664, 1.090225, 17.655953], [-1.482705, 10.809544, 11.801719], [-1.482705, 10.809544, 14.728836], [-1.482705, 10.809544, 17.655953], [-1.482705, 10.809544, 0.0], [-0.020172, 4.85966, 10.33816], [-0.020172, 4.85966, 13.265277], [-0.020172, 4.85966, 16.192394], [-0.020172, 4.85966, 19.119511], [2.904107, 7.040109, 13.265277], [2.904107, 7.040109, 16.192394], [2.904107, 7.040109, 19.119511]]}, "structure_after_relaxing_A": {"symbols": ["O", "O", "O", "O", "O", "O", "O", "O", "O", "O", "O", "O", "O", "O", "O", "O", "O", "O", "O", "O", "O", "O", "O", "O", "O", "O", "O", "O", "O", "O", "O", "O", "O", "O", "O", "O", "O", "O", "O", "O", "O", "O", "Al", "Al", "Al", "Al", "Al", "Al", "Al", "Al", "Al", "Al", "Ga", "Ga", "Ga", "Ga", "Ga", "Ga", "Ga", "Ga", "Ga", "Ga", "Ga", "Ga", "Ga", "Ga", "Ga", "Ga", "Ga", "Ga", "O", "O", "O", "O", "O", "O", "O", "O", "O", "O", "O", "O", "O", "O", "O", "O", "O", "O", "O", "O", "O", "O", "O", "O", "O", "O", "O", "O", "O", "O", "O", "O", "O", "O", "O", "O", "O", "O", "O", "O", "O", "O", "Al", "Al", "Al", "Al", "Al", "Al", "Al", "Al", "Al", "Al", "Al", "Al", "Al", "Al", "Ga", "Ga", "Ga", "Ga", "Ga", "Ga", "Ga", "Ga", "Ga", "Ga", "Ga", "Ga", "Ga", "Ga"], "cell": [[5.809, 0.0, 0.0], [-2.925066, 11.899769, 0.0], [0.0, 0.0, 20.58307]], "positions": [[0.210231, 1.948398, 0.006133], [0.21951, 1.959819, 2.954073], [0.21836, 1.962715, 5.90752], [0.21997, 1.961006, 8.856362], [2.754338, 2.109533, 2.95343], [2.754704, 2.111545, 5.90752], [2.754535, 2.109555, 8.85667], [0.040481, 5.950157, 0.009612], [0.034111, 5.940164, 2.955901], [0.033759, 5.935364, 5.90752], [0.03421, 5.941436, 8.855133], [2.834177, 5.920345, 2.95415], [2.833933, 5.91884, 5.90752], [2.835609, 5.921584, 8.85468], [0.106681, 9.796301, -0.038165], [0.088222, 9.783289, 2.952218], [0.085036, 9.783703, 5.90752], [0.090138, 9.784067, 8.858846], [2.745189, 9.942704, 2.947872], [2.744145, 9.946777, 5.90752], [2.748061, 9.940476, 8.863989], [4.304578, 0.050802, 1.485396], [4.305986, 0.058262, 4.43064], [4.307898, 0.056979, 7.38149], [1.589282, 3.862078, 1.476835], [1.589529, 3.864084, 4.43064], [1.59031, 3.865186, 7.382866], [1.590171, 3.862946, 10.331567], [4.139815, 4.007662, 1.48178], [4.138182, 4.002829, 4.43064], [4.139435, 4.00164, 7.381624], [-1.266907, 7.862063, 1.477958], [-1.268801, 7.844284, 4.43064], [-1.269047, 7.848143, 7.380973], [-1.266201, 7.864127, 10.330454], [1.276041, 7.98524, 1.476744], [1.271935, 7.977441, 4.43064], [1.272271, 7.978202, 7.380689], [1.512936, 0.026734, 1.473594], [1.518174, 0.041953, 4.43064], [1.519307, 0.041353, 7.382871], [1.514383, 0.027644, 10.335545], [2.95439, 4.054533, 0.009363], [2.953995, 4.054081, 2.954622], [2.953981, 4.054633, 5.90752], [2.95382, 4.055324, 8.855378], [-0.091901, 7.81791, 2.95682], [-0.094406, 7.811038, 5.90752], [-0.090705, 7.817953, 8.854006], [1.394728, 1.911939, 1.476791], [1.396392, 1.922382, 4.43064], [1.397413, 1.921283, 7.382067], [1.510474, 10.008145, 1.461033], [1.501408, 10.006443, 4.43064], [1.502774, 10.007448, 7.386436], [1.511043, 10.008594, 10.347768], [4.370522, 1.115977, -0.003213], [4.375633, 1.143537, 2.954604], [4.375224, 1.144055, 5.90752], [4.376258, 1.145463, 8.855427], [-1.458962, 10.848783, 2.956429], [-1.46109, 10.853336, 5.90752], [-1.457446, 10.84789, 8.855571], [-0.023701, 4.853144, 1.48039], [-0.026263, 4.848927, 4.43064], [-0.02594, 4.849056, 7.382513], [2.899992, 7.015617, 1.48255], [2.89422, 7.009311, 4.43064], [2.894881, 7.013001, 7.379691], [2.90127, 7.016994, 10.325362], [0.211056, 1.949297, 11.800572], [0.203395, 1.934882, 14.728836], [0.201991, 1.937558, 17.65623], [2.756747, 2.101779, 11.800582], [2.757639, 2.091436, 14.728836], [2.758175, 2.093498, 17.655726], [2.756125, 2.101266, 0.005996], [0.04124, 5.950957, 11.79749], [0.047462, 5.9645, 14.728836], [0.047281, 5.959651, 17.658253], [2.836853, 5.927582, 11.799815], [2.836473, 5.935269, 14.728836], [2.836627, 5.933734, 17.65635], [2.835403, 5.927007, 0.006872], [0.10807, 9.797194, 11.843514], [0.126295, 9.808333, 14.728836], [0.124276, 9.809257, 17.654133], [2.714741, 9.955774, 11.860832], [2.680539, 9.964887, 14.728836], [2.67968, 9.968889, 17.648823], [2.71284, 9.9568, -0.056534], [1.380825, 11.950818, 10.322312], [1.374969, 11.891287, 13.259091], [1.373939, 11.885154, 16.192394], [1.374345, 11.891888, 19.127249], [1.589324, 3.860874, 13.268777], [1.588828, 3.858448, 16.192394], [1.588459, 3.860152, 19.11984], [4.140574, 4.007293, 10.326488], [4.143023, 4.010065, 13.264129], [4.143072, 4.015002, 16.192394], [4.141328, 4.010513, 19.124436], [-1.259415, 7.87038, 13.266984], [-1.259138, 7.884767, 16.192394], [-1.260167, 7.866786, 19.120772], [1.276758, 7.985235, 10.331006], [1.293064, 8.034186, 13.267183], [1.295106, 8.041321, 16.192394], [1.292571, 8.033578, 19.118342], [1.515736, 0.028198, 13.273033], [1.509995, 0.014616, 16.192394], [1.51424, 0.029534, 19.11635], [2.954965, 4.055578, 11.797955], [2.954693, 4.054115, 14.728836], [2.954869, 4.055445, 17.656585], [-0.080763, 7.82863, 11.799782], [-0.070759, 7.845654, 14.728836], [-0.07285, 7.838819, 17.658626], [-0.082525, 7.828109, 0.007207], [1.396123, 1.912982, 10.331778], [1.3941, 1.90465, 13.26824], [1.391774, 1.89577, 16.192394], [1.392686, 1.906187, 19.119814], [1.487563, 10.00188, 13.281304], [1.49216, 10.003999, 16.192394], [1.486467, 10.001615, 19.10304], [4.371352, 1.1177, 11.809294], [4.36664, 1.090225, 14.728836], [4.365972, 1.090977, 17.656738], [-1.469729, 10.830347, 11.808181], [-1.482705, 10.809544, 14.728836], [-1.484221, 10.814146, 17.658814], [-1.470724, 10.83076, -0.000917], [-0.023323, 4.852649, 10.328952], [-0.021747, 4.857236, 13.266972], [-0.020172, 4.85966, 16.192394], [-0.02277, 4.855527, 19.122998], [2.900808, 7.036703, 13.262565], [2.904107, 7.040109, 16.192394], [2.899317, 7.033573, 19.1251]]}}, "run_times": ["r²SCAN relaxation of a strained layer in the DFT code, 2 runs (20 atoms): 23 to 41 s each on 16 vCPUs (AMD EPYC).", "r²SCAN bands and permittivity of a strained layer in the DFT code, 2 runs (20 atoms): 193 to 255 s each on 16 vCPUs (AMD EPYC).", "r²SCAN, HSE06, dielectric-dependent hybrid and spin–orbit levels of a strained layer in the DFT code, 2 runs (20 atoms): 45 to 111 s each on 16 vCPUs (AMD EPYC, Intel Xeon).", "r²SCAN relaxation of the superlattice (140 atoms): 113 s on 16 vCPUs (AMD EPYC)."]}